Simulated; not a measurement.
{"formula": "SrCu4P2", "space_group": "R-3m", "property": "electric field gradients and quadrupole couplings", "method": {"name": "r²SCAN", "program": "dft", "known_error": "In our tests on 74 crystals, 83 quadrupole couplings of various elements lay typically 10% from the measured ones, and within 25% four times in five, though small ones can be far off."}, "notes": ["The gradients are for atoms at rest. Vzz is the tensor's principal value of largest size. A coupling is the size of eQVzz/h, for the isotope's tabulated quadrupole moment Q (Stone, IAEA, INDC(NDS)-0833, 2021). A site's number counts its element's sites in the structure's order."], "caution": "Some of these results are doubtful; see the notes after them.", "structure": {"cell": {"a": 4.034, "c": 23.288}, "sites": [["Sr", "3a", 0, 0, 0], ["Cu", "6c", 0, 0, 0.1448], ["Cu", "6c", 0, 0, 0.4352], ["P", "6c", 0, 0, 0.245]], "relaxed_in": "r²SCAN", "starting_structure": "a calculated one, made by putting other elements into a structure from the Materials Project or the Crystallography Open Database and relaxing it with the learned potential PET-OMat"}, "values": {"sites": {"Sr": {"Vzz_1e21_V_per_m2": -3.04, "asymmetry": 0.0, "isotope": "87Sr", "quadrupole_coupling_size_MHz": 22.4, "highest_NQR_line_MHz": 3.73}, "Cu1": {"Vzz_1e21_V_per_m2": 0.1, "asymmetry": 0.0, "Vzz_axis": "along c (towards a neighbouring P)", "isotope": "63Cu", "quadrupole_coupling_size_MHz": 0.547, "highest_NQR_line_MHz": 0.273}, "Cu2": {"Vzz_1e21_V_per_m2": 5.59, "asymmetry": 0.0, "Vzz_axis": "along c", "isotope": "63Cu", "quadrupole_coupling_size_MHz": 29.7, "highest_NQR_line_MHz": 14.9}, "P": {"Vzz_1e21_V_per_m2": -0.48, "asymmetry": 0.0}}}, "ground_state": {"method": "r²SCAN", "program": "dft", "energy_above_hull_meV_per_atom": 12, "magnetic_order": "none"}, "notes_on_the_results": {"notes": ["At Cu1, a coarser mesh of k-points changes the gradient by 11%.", "By Löwdin's projections, Cu1's d orbitals hold 9.79 electrons, and dxy + dx²−y² − (dxz + dyz)/2 − dz² is +0.04, with z along the axis of Vzz; Cu2's d orbitals hold 9.75 electrons, and dxy + dx²−y² − (dxz + dyz)/2 − dz² is −0.06, with z along the axis of Vzz. These counts move charge from anions to cations, so they compare only between sites with like neighbours, and to about 0.03 electron. A positive imbalance makes Vzz more positive, but uneven p orbitals, which aren't counted, often outweigh it.", "At Sr and P, a coarser mesh of k-points may change the gradient by up to a quarter, or by 0.04 × 10²¹ V/m² where it is small.", "The remaining notes are on the crystal's structure and ground state.", "Learned potentials relaxed some other structures of this formula and put them higher, and DFT didn't calculate them, so one may still be lower."]}, "run_times": {"this_property": ["r²SCAN single point with electric field gradients (7 atoms, 4,000 k-points): 18 s on 16 vCPUs (AMD EPYC).", "r²SCAN single point with electric field gradients (7 atoms, 2,048 k-points): 29 s on 4 vCPUs (AMD EPYC).", "r²SCAN single point (7 atoms, 864 k-points): 20 s on 4 vCPUs (AMD EPYC).", "Together these used 8.1 vCPU-minutes."]}}